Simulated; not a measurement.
{"formula": "Mg5P8", "space_group": "C2/m", "property": "electric field gradients and quadrupole couplings", "method": {"name": "r²SCAN", "program": "dft", "known_error": "In our tests on 74 crystals, 83 quadrupole couplings of various elements lay typically 10% from the measured ones, and within 25% four times in five, though small ones can be far off."}, "notes": ["The gradients are for atoms at rest. Vzz is the tensor's principal value of largest size. A coupling is the size of eQVzz/h, for the isotope's tabulated quadrupole moment Q (Stone, IAEA, INDC(NDS)-0833, 2021). A site's number counts its element's sites in the structure's order."], "values": {"sites": {"Mg1": {"Vzz_1e21_V_per_m2": 1.57, "asymmetry": 0.12, "Vzz_axis": "towards a neighbouring P", "isotope": "25Mg", "quadrupole_coupling_size_MHz": 7.57, "highest_NQR_line_MHz": 2.26}, "Mg2": {"Vzz_1e21_V_per_m2": -0.94, "asymmetry": 0.27, "Vzz_axis": "towards a neighbouring P", "isotope": "25Mg", "quadrupole_coupling_size_MHz": 4.53, "highest_NQR_line_MHz": 1.34}, "Mg3": {"Vzz_1e21_V_per_m2": 0.138, "asymmetry": 0.31, "Vzz_axis": "towards a neighbouring P", "isotope": "25Mg", "quadrupole_coupling_size_MHz": 0.664, "highest_NQR_line_MHz": 0.195}, "P1": {"Vzz_1e21_V_per_m2": 9.93, "asymmetry": 0.21}, "P2": {"Vzz_1e21_V_per_m2": 1.36, "asymmetry": 0.17}, "P3": {"Vzz_1e21_V_per_m2": 9.92, "asymmetry": 0.22}}}, "structure": {"cell": {"a": 6.421, "b": 11.102, "c": 7.023, "beta": 107.72}, "sites": [["Mg", "2a", 0, 0, 0], ["Mg", "4g", 0, 0.331, 0], ["Mg", "4h", 0, 0.1666, 0.5], ["P", "4i", 0.2576, 0, 0.7447], ["P", "4i", 0.4461, 0, 0.3322], ["P", "8j", 0.2418, 0.3386, 0.7467]], "relaxed_in": "r²SCAN", "starting_structure": "a guess, made by putting other elements into another crystal's structure, and relaxing or resizing it with learned potentials"}, "ground_state": {"method": "r²SCAN", "program": "dft", "energy_above_hull_meV_per_atom": 77, "magnetic_order": "none"}, "notes_on_the_results": {"notes": ["The remaining notes are on the crystal's structure and ground state.", "At its size, the gap in r²SCAN is typically 20 to 40% too narrow, by our tests, and can be under half the real one."]}, "run_times": {"this_property": ["r²SCAN single point with electric field gradients (13 atoms, 180 k-points): 13 s on 4 vCPUs (AMD EPYC)."]}}